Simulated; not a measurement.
{"formula": "SrZnSn(PO4)2", "space_group": "P-1", "property": "electric field gradients and quadrupole couplings", "method": {"name": "r²SCAN", "program": "dft", "known_error": "In our tests on 74 crystals, 83 quadrupole couplings of various elements lay typically 10% from the measured ones, and within 25% four times in five, though small ones can be far off."}, "notes": ["The gradients are for atoms at rest. Vzz is the tensor's principal value of largest size. A coupling is the size of eQVzz/h, for the isotope's tabulated quadrupole moment Q (Stone, IAEA, INDC(NDS)-0833, 2021). A site's number counts its element's sites in the structure's order.", "Spin–orbit coupling is left out, which can move the gradients at and beside Sn. In our tests it moved some heavy elements' by next to nothing, and Bi's in Bi₂Se₃ by over half.", "The remaining notes are on the crystal's structure and ground state.", "The gap in r²SCAN is typically 20 to 30% too narrow, by our tests."], "caution": "Some of these results are doubtful; see the notes after them.", "structure": {"cell": {"a": 5.344, "b": 8.291, "c": 10.247, "alpha": 119.62, "beta": 107.89, "gamma": 86.65}, "sites": [["Sr", "2i", 0.1144, 0.2467, 0.5088], ["Zn", "2i", 0.3986, 0.1935, 0.8894], ["Sn", "2i", -0.0085, 0.7239, 0.8855], ["P", "2i", 0.1808, 0.7267, 0.245], ["P", "2i", 0.451, 0.7588, 0.7365], ["O", "2i", 0.0514, 0.2962, 0.9014], ["O", "2i", 0.1332, 0.5615, 0.2698], ["O", "2i", 0.1703, 0.902, 0.3937], ["O", "2i", 0.3065, 0.2492, 0.317], ["O", "2i", 0.3044, 0.9285, 0.7501], ["O", "2i", 0.244, 0.5912, 0.633], ["O", "2i", 0.4473, 0.7145, 0.2126], ["O", "2i", 0.5942, 0.7774, 0.9041]], "relaxed_in": "r²SCAN", "starting_structure": "a calculated one from the Materials Project"}, "values": {"sites": {"Sr": {"Vzz_1e21_V_per_m2": 8.02, "asymmetry": 0.8, "isotope": "87Sr", "quadrupole_coupling_size_MHz": 59.1, "highest_NQR_line_MHz": 9.33}, "Zn": {"Vzz_1e21_V_per_m2": 6.43, "asymmetry": 0.47, "Vzz_axis": "at 73° to its shortest bond (to O)", "isotope": "67Zn", "quadrupole_coupling_size_MHz": 19.0, "highest_NQR_line_MHz": 5.47}, "Sn": {"Vzz_1e21_V_per_m2": -24.9, "asymmetry": 0.15}, "P1": {"Vzz_1e21_V_per_m2": -2.45, "asymmetry": 0.48}, "P2": {"Vzz_1e21_V_per_m2": 3.37, "asymmetry": 0.8}, "O1": {"Vzz_1e21_V_per_m2": 8.55, "asymmetry": 0.71, "isotope": "17O", "quadrupole_coupling_size_MHz": 5.29, "highest_NQR_line_MHz": 1.47}, "O2": {"Vzz_1e21_V_per_m2": 9.53, "asymmetry": 0.34, "isotope": "17O", "quadrupole_coupling_size_MHz": 5.9, "highest_NQR_line_MHz": 1.73}, "O3": {"Vzz_1e21_V_per_m2": 7.9, "asymmetry": 0.12, "isotope": "17O", "quadrupole_coupling_size_MHz": 4.89, "highest_NQR_line_MHz": 1.46}, "O4": {"Vzz_1e21_V_per_m2": 8.04, "asymmetry": 0.62, "isotope": "17O", "quadrupole_coupling_size_MHz": 4.98, "highest_NQR_line_MHz": 1.4}, "O5": {"Vzz_1e21_V_per_m2": 8.9, "asymmetry": 0.42, "isotope": "17O", "quadrupole_coupling_size_MHz": 5.51, "highest_NQR_line_MHz": 1.6}, "O6": {"Vzz_1e21_V_per_m2": 7.59, "asymmetry": 0.19, "isotope": "17O", "quadrupole_coupling_size_MHz": 4.7, "highest_NQR_line_MHz": 1.4}, "O7": {"Vzz_1e21_V_per_m2": 10.1, "asymmetry": 0.49, "isotope": "17O", "quadrupole_coupling_size_MHz": 6.22, "highest_NQR_line_MHz": 1.79}, "O8": {"Vzz_1e21_V_per_m2": 8.8, "asymmetry": 0.8, "isotope": "17O", "quadrupole_coupling_size_MHz": 5.45, "highest_NQR_line_MHz": 1.49}}}, "ground_state": {"method": "r²SCAN", "program": "dft", "energy_above_hull_meV_per_atom": 38, "magnetic_order": "none"}, "notes_on_the_results": {"notes": ["Where the asymmetry is near 1, Vzz's sign and axis say little.", "The remaining notes are on the crystal's structure and ground state.", "The crystal's relaxation moved far from the starting structure."]}, "run_times": {"this_property": ["r²SCAN single point with electric field gradients (26 atoms, 112 k-points): 12 s on 16 vCPUs (AMD EPYC)."]}}